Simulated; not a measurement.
{"formula": "MgIn2P2", "space_group": "P6_3/mmc", "property": "band gap", "method": {"name": "HSE06, without phonons or spin–orbit coupling, but for the values that name the coupling", "program": "dft", "known_error": "In our tests HSE06 closed several narrow gaps, of up to 0.3 eV, and an optical one of 0.75 eV. A zero can also be false where the real crystal has a lower symmetry."}, "notes": ["The change that spin–orbit coupling makes to the gap is from HSE06 made self-consistent with it."], "structure": {"cell": {"a": 3.933, "c": 17.026}, "sites": [["Mg", "2a", 0, 0, 0], ["In", "4f", "1/3", "2/3", 0.1677], ["P", "4f", "1/3", "2/3", 0.5929]], "relaxed_in": "r²SCAN", "starting_structure": "a guess, made by putting other elements into another crystal's structure, and relaxing or resizing it with learned potentials"}, "values": {"band_gap_eV": 0.0, "band_gap_with_spin_orbit_eV": 0.0}, "ground_state": {"method": "r²SCAN", "program": "dft", "energy_above_hull_meV_per_atom": 58, "band_gap_eV": 0.0, "magnetic_order": "none"}, "notes_on_the_results": {"notes": ["The valence and conduction bands overlap, by at least 0.13 eV.", "With the coupling, the valence and conduction bands overlap, by at least 0.13 eV."]}, "run_times": {"this_property": ["HSE06 single point with band energies (10 atoms, 98 k-points, bands at 2 k-points): 19 s on 16 vCPUs (AMD EPYC).", "r²SCAN+SOC single point with band energies (10 atoms, 162 k-points, with a search for the band edges over many further k-points): 9 s on 16 vCPUs (AMD EPYC).", "HSE06+SOC single point with band energies (10 atoms, 98 k-points, bands at 1 k-point): 80 s on 32 vCPUs (AMD EPYC).", "Together these used 50 vCPU-minutes."]}}